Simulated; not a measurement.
{"formula": "Mn2Fe(PO4)3", "space_group": "C2/c", "property": "lattice thermal conductivity", "of": {"temperature_K": 300}, "method": {"name": "the phonons' Boltzmann equation with three-phonon, four-phonon and isotope scattering but none by spins, and wave-like tunnelling between branches, on forces from r²SCAN+U", "program": "The DFT code, and phono3py 4.13, with our own scripts for the force constants, the four-phonon rates and the isotopes' scattering", "known_error": "In our test of r²SCAN near 300 K on 7 crystals with such strongly damped phonons, it was typically a factor of 1.4 from the measured value, and mostly too low. None of those was a metal or a magnet, or held hydrogen. Our first tests had four-phonon rates from the quartic constants alone. With this record's method, on r²SCAN's or r²SCAN+rVV10's forces from the DFT code, 68 crystals' conductivities near 300 K lay a median of 12% above their measured values, and missed them by a factor of 1.3 on average. Most of those have no molecular ion."}, "notes": ["The crystal is taken as perfectly ordered, and any mixing of its elements on one kind of site, as in a solid solution, would usually lower the conductivity, and greatly if their masses differ widely.", "The conductivity is a mean over directions, for the perfect lattice as it is at 0 K, whether or not that survives to this temperature.", "The force constants were fitted to the forces in 70 randomly displaced supercells, with Born charges found by perturbation theory with PBEsol+U, on the crystal as relaxed in that, with a U of 3.5 eV on Fe and 3.9 eV on Mn.", "The forces are those of the ferrimagnetic state that was calculated, at 0 K. Heat that the spins carry is left out, and so is their scattering of phonons. That scattering would lower the lattice's part, above all where the spins are disordered. In our test at 300 K, MnF₂, MnO and MnTe, and NiO and Fe₂O₃ with a U, came out at 0.7 to 1.4 times their measured conductivities, but Cr₂O₃ at 3.4 times.", "The strongest bonds set the cubic forces' share, which says little of a loosely held atom.", "The carriers' medians are weighted by the heat that each mode carries, and that of the free path needn't be the product of the other two. These medians follow whichever modes still carry the heat, so more scattering can raise them.", "Branches are counted from the lowest at each wavevector.", "The phonons' mesh has 150 wavevectors, and a listed mode's share of the heat is that of all its equivalent wavevectors together. The modes nearest Γ also stand for the longer waves that the mesh misses, so their shares, and those of the lowest frequencies, depend on the mesh. The four-phonon rates are sampled at random, so the lifetime and share of a mode that is scattered mostly that way can be far off.", "Tunnelling between branches is in the conductivity, and is left out of the shares of the heat and of the medians.", "An element's sites are numbered in the order in which the structure lists them.", "The heat capacity and the diffusivity too are the vibrations' alone.", "Wavevectors q are in the reciprocal axes of the conventional cell.", "The remaining notes are on the crystal's structure and ground state.", "In our tests on oxides, the gap in r²SCAN with a U missed measured ones by 0.5 eV on average, and was about as often too wide as too narrow.", "r²SCAN+U can choose the wrong magnetic order, or give one to a crystal that really has none.", "With a U, an order of the d orbitals can distort a crystal far more than it really does."], "caution": "Some of these results are doubtful; see the notes after them.", "values": {"conductivity_W_per_m_K": 1.7, "conductivity_by_axis_W_per_m_K": {"a": 1.8, "b": 1.8, "c": 1.3}, "principal_conductivities_W_per_m_K": [1.3, 1.8, 2.0], "isotopically_pure_conductivity_W_per_m_K": 1.7, "conductivity_in_100_nm_grains_W_per_m_K": 1.6, "conductivity_by_axis_within_one_100_nm_grain_W_per_m_K": {"a": 1.6, "b": 1.7, "c": 1.2}, "frequency_below_which_heat_is_carried_in_100_nm_grains_cm-1": {"50%": 87, "90%": 365}, "percent_of_heat_by_the_lowest_three_branches_in_100_nm_grains": 47, "lattice_thermal_diffusivity_mm2_per_s": 0.74, "isochoric_heat_capacity_MJ_per_m3_K": 2.31, "heat_carriers": {"median_free_path_nm": 3.2, "median_speed_km_per_s": 2.7, "median_lifetime_ps": 1.3, "percent_of_heat_capacity_that_carries_half_the_heat": 1.1}, "frequency_below_which_heat_is_carried_cm-1": {"50%": 68, "90%": 338}, "percent_of_heat_by_frequency_cm-1": {"0 to 50": 32, "50 to 100": 26, "100 to 150": 10, "150 to 200": 9, "200 to 250": 5, "250 to 300": 4, "300 to 350": 3, "350 to 400": 2, "400 to 450": 1, "450 to 500": 1, "over 500": 5}, "percent_of_heat_by_branch": {"1": 13, "2": 26, "3": 13, "4": 1, "5": 1, "6": 1, "7 to 108": 44}, "modes_that_carry_the_most_heat": [{"branch": 3, "at": "q = (1/3, 0, −1/5)", "equivalent_wavevectors": 2, "frequency_cm-1": 65, "speed_km_per_s": 7.3, "lifetime_ps": 4.6, "percent_of_heat": 6.1}, {"branch": 2, "at": "q = (1/3, 1/5, −1/5)", "equivalent_wavevectors": 4, "frequency_cm-1": 48, "speed_km_per_s": 3.8, "lifetime_ps": 7.3, "percent_of_heat": 4.3}, {"branch": 2, "at": "q = (1/3, 0, 0)", "equivalent_wavevectors": 2, "frequency_cm-1": 38, "speed_km_per_s": 3.9, "lifetime_ps": 11, "percent_of_heat": 4.2}, {"branch": 1, "at": "q = (1/3, 0, 0)", "equivalent_wavevectors": 2, "frequency_cm-1": 37, "speed_km_per_s": 3.7, "lifetime_ps": 11, "percent_of_heat": 4.0}, {"branch": 2, "at": "q = (0, 0, 1/5)", "equivalent_wavevectors": 2, "frequency_cm-1": 38, "speed_km_per_s": 3.9, "lifetime_ps": 8.3, "percent_of_heat": 3.3}, {"branch": 2, "at": "q = (0, 1/5, 0)", "equivalent_wavevectors": 2, "frequency_cm-1": 30, "speed_km_per_s": 3.8, "lifetime_ps": 9.7, "percent_of_heat": 3.2}, {"branch": 2, "at": "q = (1/3, 1/5, 0)", "equivalent_wavevectors": 4, "frequency_cm-1": 47, "speed_km_per_s": 3.4, "lifetime_ps": 5.7, "percent_of_heat": 2.8}, {"branch": 2, "at": "q = (1/3, 0, −1/5)", "equivalent_wavevectors": 2, "frequency_cm-1": 34, "speed_km_per_s": 3.8, "lifetime_ps": 7.4, "percent_of_heat": 2.7}], "heat_capacity_weighted_anharmonic_linewidth_percent_of_frequency": 4.3, "cubic_forces_at_classical_thermal_displacements_percent_of_harmonic": 14, "four_phonon_percent_of_heat_carrying_phonons_scattering": 24, "tunnelling_percent_of_conductivity": 46}, "structure": {"cell": {"a": 14.088, "b": 8.511, "c": 8.644, "beta": 124.43}, "sites": [["Mn", "8f", 0.1054, 0.2452, 0.1446], ["Fe", "4c", 0.25, 0.25, 0], ["P", "4e", 0, 0.5367, 0.25], ["P", "8f", 0.1509, 0.1001, 0.5502], ["O", "8f", 0.0365, 0.145, 0.5158], ["O", "8f", 0.0468, 0.4357, 0.1632], ["O", "8f", 0.1001, 0.3543, 0.8938], ["O", "8f", 0.1658, 0.1481, 0.3992], ["O", "8f", 0.1707, 0.0835, 0.0675], ["O", "8f", 0.24, 0.1677, 0.7512]], "relaxed_in": "r²SCAN+U (U = 1.7 eV on Mn and 2.5 eV on Fe)", "starting_structure": "a calculated one from the Alexandria database"}, "ground_state": {"method": "r²SCAN+U", "program": "dft", "energy_above_hull_meV_per_atom": 76, "magnetic_order": "ferrimagnetic", "kind_of_order_is_decided_in_this_method": false}, "notes_on_the_results": {"notes": ["Those differ slightly, which adds to the error of any difference between the runs, and can by itself fail a check.", "The isotopes' scattering is by Tamura's formula, with each atom's density of modes from our own sum over 9,259 wavevectors, in place of phono3py's widths.", "The four-phonon rates are our own sum of the golden rule. Beside the quartic constants, their amplitude has the cubic ones in second order, which cancel much of the quartic term where stiff bonds swing.", "Resonances, which the three-phonon rates already count, are subtracted from the four-phonon ones, and a rate that then falls below zero is set to zero.", "The direction of the lowest principal value lies along c.", "The conductivity along a may not be converged, since the mesh of phonons has no more wavevectors along a than the coarser one that checks it.", "The conductivity would be 22% higher without four-phonon scattering, and unchanged in the relaxation-time approximation.", "Our own correction for the longest sound waves, which phono3py's mesh samples poorly, gives 9% of the conductivity.", "The grains' walls are taken to scatter every phonon. The conductivity in grains includes 0.78 W/(m K) of tunnelling, which was calculated again with the walls' scattering added to the modes' widths. The values by axis within one grain include tunnelling.", "Tunnelling isn't calculated again for the mean values without four-phonon scattering and with one isotope of each element, but is held at 0.78 W/(m K).", "By the fitted force constants, the lowest optical mode at Γ is 71 cm⁻¹, with 91% of its kinetic energy on O (52% on O2); and the lowest mode of the waves that double the cell, at q = (1/2, 1/2, 0), is 50 cm⁻¹, with 74% of its kinetic energy on O (39% on O2 and 14% on O1) and 14% on Mn. A mode can be low because its atoms are heavy, so these shares needn't show which atom is held most loosely.", "At 300 K its phonons are strongly damped. Heat then also shifts their frequencies, which is left out, and can change the value by a third or more.", "A separate calculation of its harmonic spectrum, by frozen waves, found no imaginary mode at its own wavevectors.", "The remaining notes are on the crystal's structure and ground state.", "The crystal's relaxation began in space group R-3c with 36 atoms in the primitive cell, and didn't keep that symmetry.", "Another structure of this formula, one from the Materials Project in space group Pm, lies 63 meV per atom below the crystal.", "The magnetic order is undecided, since the lowest states are too close to rank with confidence.", "The gap depends on the order: in r²SCAN+U and on the same k-points, another state, with opposed spins and no net moment, has a gap that is 0.19 eV wider."]}, "run_times": {"this_property": ["Drawing of randomly displaced supercells: 5 s on 4 vCPUs (Intel Xeon).", "r²SCAN+U single point, 70 runs (spin-polarised): from 18 s (108 atoms, 4 k-points) to 13 min (144 atoms, 2×2×2 k-mesh) on 16 vCPUs, summing to 2.8 h.", "r²SCAN+U single point, 3 runs (4 k-points, spin-polarised): from 5.8 min (144 atoms) to 29 min (180 atoms) on 16 vCPUs, summing to 53 min.", "r²SCAN+U single point (180 atoms, 4 k-points, spin-polarised): 1.9 h on 32 vCPUs (Intel Xeon).", "r²SCAN+U single point, with its SCF unconverged (180 atoms, 4 k-points, spin-polarised): 53 min on 16 vCPUs (Intel Xeon).", "PBEsol+U single point, 2 runs (36 atoms, 24 k-points, spin-polarised): 71 to 78 s each on 4 vCPUs (Intel Xeon).", "PBEsol+U single point (36 atoms, 128 k-points, spin-polarised): 73 s on 16 vCPUs (Intel Xeon).", "PBEsol+U search for the lowest filling of the orbitals (36 atoms, 9 k-points, spin-polarised, light settings): 71 s on 4 vCPUs (Intel Xeon).", "PBEsol+U relaxation, 2 runs (36 atoms, spin-polarised): 52 s (48 k-points, 12 steps) and 2.2 min (105 k-points, 2 steps) on 16 vCPUs.", "PBEsol+U single point with band energies, 2 runs (36 atoms, 105 k-points, spin-polarised): 63 s (bands at 5 k-points) and 80 s (bands at 105 k-points) on 16 vCPUs.", "PBEsol+U DFPT permittivity and Born charges with their ground state (36 atoms, 60 k-points, further k-points of its own for the field's response, spin-polarised): 6.1 min on 16 vCPUs (Intel Xeon).", "phono3py and our own script, phonon Boltzmann transport with three-phonon scattering and randomly sampled four-phonon processes, after a fit of force constants to given forces (36 atoms, 150 three-phonon q-points): 21 min on 16 vCPUs (AMD EPYC).", "Together these used 144 vCPU-hours."]}}